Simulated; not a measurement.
{"formula": "Zr5NiPb3", "space_group": "P6_3/mcm", "property": "Bader charges", "method": {"name": "r²SCAN, with Bader's analysis of the density", "program": "our DFT code", "known_error": "In our tests on over 100 crystals, our DFT code's and VASP's mean charges of an element differed by 0.01 e in the median, and by about 0.3 e at most, in perchlorates, where our DFT code's match a calculation with all the electrons."}, "notes": ["Sites are numbered by element in the order of the structure's list, and are given only where an element's atoms differ by 0.05 e or more.", "A Bader charge is not an oxidation state: in a salt it's usually smaller, and in an alloy it also counts how the atoms share the space.", "Our own script averages the atoms' charges, and gives any maximum of the density on a bond between two like atoms of a non-metal or metalloid to those atoms.", "Electrons between the atoms, as in an electride, count as an atom's unless the density has a maximum there.", "The values leave out spin–orbit coupling."], "values": {"mean_charges_e": {"Zr": 1.22, "Ni": -1.51, "Pb": -1.53}, "charges_of_unlike_sites_e": {"Zr1": 0.99, "Zr2": 1.37}, "mean_basin_volumes_Å3": {"Zr": 16.9, "Ni": 19.2, "Pb": 30.8}}, "structure": {"cell": {"a": 8.744, "c": 5.922}, "sites": [["Zr", "4d", "1/3", "2/3", 0], ["Zr", "6g", 0.2461, 0, 0.25], ["Ni", "2b", 0, 0, 0], ["Pb", "6g", 0.6073, 0, 0.25]], "relaxed_in": "r²SCAN", "starting_structure": "a calculated one from the Open Quantum Materials Database"}, "ground_state": {"method": "r²SCAN", "program": "our DFT code", "energy_above_hull_meV_per_atom": 0, "magnetic_order": "none"}, "run_times": {"this_property": ["Our DFT code, r²SCAN single point with Bader charges (18 atoms, 324 k-points): 26 s on 16 vCPUs (AMD EPYC)."]}}